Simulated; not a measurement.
{"formula": "CaSnO3", "space_group": "I4/mcm", "property": "refractive index and optical absorption", "method": {"name": "r²SCAN by independent particles, moved to HSE06's gap, without excitons, local fields, phonons or spin–orbit coupling", "program": "dft", "known_error": "In our tests on 54 crystals with direct gaps over 1.2 eV, it missed the refractive index measured below the gap by 3% on average, while Abbe numbers were about a quarter too high, and absorption near the edge was often only half the measured."}, "notes": ["The remaining notes are on the crystal's structure and ground state.", "The gap in r²SCAN is typically 20 to 30% too narrow, by our tests."], "values": {"refractive_index_at_long_wavelengths": 1.9, "electronic_permittivity": 3.63, "refractive_index_at_589_nm": 1.94, "refractive_index_at_589_nm_by_polarisation": {"across c": 1.93, "along c": 1.95}, "birefringence_at_long_wavelengths": 0.018, "birefringence_at_589_nm": 0.016, "abbe_number": 36, "onset_of_direct_absorption_at_1_per_μm_eV": 4.3, "onset_above_band_gap_eV": 0.24, "onset_of_direct_absorption_at_10_per_μm_eV": 5.13, "direct_absorption_at_589_nm_per_μm": 0, "efficiency_of_an_ideal_solar_cell_0.5_μm_thick_by_direct_absorption_percent": 0.0}, "structure": {"cell": {"a": 5.558, "c": 8.111}, "sites": [["Ca", "4b", 0, 0.5, 0.25], ["Sn", "4c", 0, 0, 0], ["O", "4a", 0, 0, 0.25], ["O", "8h", 0.1776, 0.6776, 0]], "relaxed_in": "r²SCAN", "starting_structure": "a calculated one from the Open Quantum Materials Database"}, "ground_state": {"method": "r²SCAN", "program": "dft", "energy_above_hull_meV_per_atom": 66, "magnetic_order": "none"}, "notes_on_the_results": {"notes": ["Every transition is moved up by 0.94 eV, which makes the least direct gap 4.06 eV, as in HSE06. That is also its band gap, to within 0.02 eV.", "The transition across r²SCAN's least direct gap, at Γ, is forbidden or nearly so: its Kane energy 2|p|²/m is under 0.01 eV. The first transition at that point whose mean Kane energy is 1 eV or more lies 0.24 eV higher.", "Some polarisation reaches 1 per μm at 4.29 eV, and at 4.76 eV all of them do, a spread of 0.47 eV. By axis, it is first reached at 4.29 eV across c and 4.76 eV along c.", "Up to 11 eV, the mean ε₂, smoothed by 0.1 eV, has a peak of 5.3 at 8.1 eV.", "The onsets share the error of HSE06's gap. In our tests on crystals other than halides to which it gave 4 to 6 eV, HSE06 missed 14 measured band gaps by 0.4 eV on average, nearly always too narrow, and 28 edges of absorption by as much, either way.", "The remaining notes are on the crystal's structure and ground state.", "The crystal lies 66 meV per atom above another structure of this formula, a measured one (COD 9015404) in space group Pnma."]}, "run_times": {"this_property": ["HSE06 single point with band energies (10 atoms, 75 k-points, bands at 6 k-points): 14 s on 16 vCPUs (Intel Xeon).", "r²SCAN single point with independent-particle optics (10 atoms, 5×5×5 k-mesh, 81 bands, k·p interpolation between the k-points): 67 s on 4 vCPUs (Intel Xeon).", "r²SCAN single point with independent-particle optics (10 atoms, 5×5×5 k-mesh, 1 k-point for the optics, 26 empty bands): 13 s on 4 vCPUs (Intel Xeon).", "Together these used 9.1 vCPU-minutes."]}}